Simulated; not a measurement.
{"formula": "Sc2NiOs3", "space_group": "R-3m", "property": "band gap", "method": {"name": "HSE06, without phonons or spin–orbit coupling", "program": "dft", "known_error": "In our tests HSE06 closed several narrow gaps, of up to 0.3 eV, and an optical one of 0.75 eV. A zero can also be false where the real crystal has a lower symmetry."}, "structure": {"cell": {"a": 5.115, "c": 12.531}, "sites": [["Sc", "6c", 0, 0, 0.377], ["Ni", "3a", 0, 0, 0], ["Os", "9d", 0.5, 0, 0.5]], "relaxed_in": "r²SCAN", "starting_structure": "a calculated one from the Alexandria database"}, "values": {"band_gap_eV": 0.0, "band_gap_with_spin_orbit_eV": null}, "ground_state": {"method": "r²SCAN", "program": "dft", "energy_above_hull_meV_per_atom": 0, "band_gap_eV": 0.0, "band_gap_with_spin_orbit_eV": 0.0, "magnetic_order": "none"}, "notes_on_the_results": {"notes": ["HSE06 with spin–orbit coupling wasn't run, since so plain a metal would have no gap with it either."]}, "run_times": {"this_property": ["HSE06 single point with band energies (6 atoms, 196 k-points, bands at 6 k-points): 38 s on 16 vCPUs (Intel Xeon)."]}}